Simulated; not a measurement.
{"material": "amorphous SiO₂/largely crystalline HfO₂ with an oxide layer of 50% Be and 50% Nb", "family": "dipole layers between amorphous silica and largely crystalline hafnia", "design": {"dopant": "Nb", "codopant": "Be", "share": 50}, "added_cations_1e14_per_cm2": {"Be": 3.63, "Nb": 3.63}, "method": "Learned potentials made this structure. NEP89 quenched the two films, and PET-MAD relaxed them, and then, with every mass set to 25 u, melted the middle of the stack at 5000 K, held it at 3200 K for 4.5 ps, cooled it to 1400 K in 9 ps and then to 100 K, and relaxed it. r²SCAN at 500 eV (PAW, Γ point, dipole correction) then relaxed it for up to 12 steps, towards 0.12 eV/Å. Atoms tagged 0 stayed where the potentials put them, and those tagged 2 moved as one body. The undoped stacks' and crystalline oxides' values were calculated beforehand in the DFT code, with the same PAW files. A threshold shift is the vacuum step of a blank, which is the same stack with a layer of HfO₂, less this stack's.", "check_against_measurements": "This method missed its check: for six elements, differences between mean shifts were 0.32 V off, where 0.25 was allowed and predicting no change gives 0.44. That supports a large change's direction, and not its size. The other quantities are unchecked. No measured shift was compared for Be. No measured shift was compared for Nb.", "limits": "There is no silicon channel, gate metal or fixed charge, and the layer was put at the interface by hand. The potentials have no explicit long-range electrostatics. PET-MAD's energies favour large dipoles more than r²SCAN's do, so it probably exaggerates differences between layers. The slab's free faces can set its gap. The melt's height is fixed by an assumed volume for each oxide, which the added thickness mostly repeats.", "note": "This is one small glass. Its step scatters from glass to glass by 0.6 to 1.2 V, depending on the layer, so only the mean of many is a prediction. A state's shares are as the DFT code divides it among the atoms, and another division would give other shares.", "zero_of_the_shifts": "The blank only adds HfO₂ to HfO₂, which should shift nothing, yet its vacuum step lies 0.26 ± 0.05 V from that of the stack with no layer, for an unknown cause. So the zero of these shifts is unsure by about that much, and those from the blank were mostly more negative than the measured ones. This layer's mean shift is negative from the blank and positive from the stack with no layer, so the calculation doesn't show which way it moves a threshold.", "threshold_shift_of_all_cells_V": {"mean": -0.103, "standard_error": 0.074, "cells": 126, "mean_from_the_stack_with_no_layer": 0.166}, "r2SCAN": {"vacuum_step_hafnia_less_silica_eV": -0.182, "slab_gap_eV": 2.338, "highest_filled_state_shares": {"Si": 0.0, "O": 0.96, "Hf": 0.04, "Be": 0.0, "Nb": 0.0}, "lowest_empty_state_shares": {"Si": 0.01, "O": 0.31, "Hf": 0.01, "Be": 0.02, "Nb": 0.65}, "threshold_shift_V": -1.731, "largest_force_left_eV_per_angstrom": 0.097, "dopants": {"Be": {"effective_coordination_number": 3.14, "oxygen_bond_angstrom": 1.569, "share_of_its_oxygens_on_Si": 0.42, "share_of_its_oxygens_on_Hf": 0.5}, "Nb": {"effective_coordination_number": 4.33, "oxygen_bond_angstrom": 1.918, "share_of_its_oxygens_on_Si": 0.39, "share_of_its_oxygens_on_Hf": 0.61}}, "Si_O_Si_bridges": 39, "oxygens_on_one_Si": 18, "O_O_bonds": 0}, "structure_from_the_learned_potentials": {"cell_angstrom": [10.5, 10.5, 29.0], "elements": "Si Si O O O O Si Si O Si Si Si O O Si O O O O O Si Si Si O Si Si O O Si Si O Si O O O O O Si Si O O O O O O O O O O O Si O Si O O O Si O O O Si O O O O O O O O Si Si O O O O O O O O Hf Hf O Hf Hf O O Hf O O Hf Hf O O O Hf O O O O O O O Hf O O Hf Hf Hf Hf O O Hf Hf O O O Hf Hf O O O O O O Hf O O Hf Hf O O O O Hf O O Hf O O O Hf O Hf O O O O O O Be Nb O O O Nb Be Be Be O O Nb O O O O Nb", "tags": "0101000101110111110101010110000011101111000110111011010110100001100110101222221122222221122112121212111111122221122122211121221212122111112211111111111111111111111111", "positions_angstrom": [[0.085, 1.847, 6.431], [1.033, 8.084, 9.414], [5.733, 1.923, 9.093], [10.245, 2.136, 12.365], [9.48, 2.924, 5.8], [9.494, 8.159, 6.371], [8.336, 3.964, 6.426], [1.141, 8.561, 17.352], [6.788, 7.422, 6.141], [2.812, 2.688, 11.186], [6.86, 2.059, 10.258], [0.514, 1.532, 13.66], [6.843, 3.628, 5.852], [3.603, 7.413, 12.255], [3.336, 8.523, 11.124], [3.652, 2.433, 12.553], [7.524, 4.881, 13.1], [10.098, 1.018, 14.905], [8.656, 5.58, 6.322], [0.556, 5.066, 16.042], [0.212, 9.227, 6.722], [0.093, 3.544, 11.589], [4.4, 2.756, 8.698], [6.916, 3.594, 10.832], [8.275, 7.118, 6.803], [8.818, 7.167, 9.878], [1.718, 8.728, 10.776], [4.267, 8.167, 5.359], [3.259, 9.254, 6.11], [3.869, 7.798, 8.478], [1.657, 8.867, 5.998], [5.261, 3.991, 6.113], [1.897, 7.042, 14.57], [8.045, 5.973, 10.648], [1.375, 2.776, 14.357], [4.216, 2.88, 5.488], [3.541, 9.91, 11.931], [6.786, 0.34, 12.902], [9.012, 4.684, 13.832], [3.711, 3.341, 10.006], [1.594, 2.156, 5.882], [10.28, 0.24, 6.235], [2.362, 7.375, 8.906], [4.431, 8.223, 9.947], [3.227, 9.43, 14.496], [8.092, 7.309, 8.423], [8.303, 1.666, 9.612], [2.109, 1.307, 10.799], [5.592, 5.761, 11.677], [3.715, 9.208, 7.68], [7.036, 5.04, 11.514], [8.921, 8.549, 10.783], [5.203, 6.975, 6.038], [8.046, 10.292, 17.294], [8.313, 3.641, 8.007], [8.306, 10.199, 12.84], [8.922, 8.769, 12.402], [0.012, 2.103, 8.032], [10.417, 6.925, 9.64], [4.516, 6.73, 7.478], [3.172, 1.799, 6.159], [5.078, 5.465, 5.413], [3.427, 1.845, 7.77], [1.66, 3.808, 11.449], [9.921, 3.608, 10.129], [3.462, 0.288, 5.602], [4.916, 3.97, 7.725], [5.728, 9.718, 13.276], [6.512, 1.087, 11.498], [9.313, 2.744, 8.9], [4.465, 6.154, 12.782], [0.502, 9.185, 8.34], [2.547, 7.838, 17.712], [4.294, 4.242, 21.828], [1.817, 2.486, 23.586], [4.626, 5.991, 23.64], [9.876, 2.484, 23.64], [1.817, 5.989, 23.586], [5.319, 3.833, 14.943], [8.263, 1.07, 15.757], [3.183, 9.488, 22.113], [7.066, 9.49, 23.584], [5.771, 7.737, 23.214], [0.52, 4.234, 23.215], [4.294, 0.739, 21.829], [1.766, 7.739, 21.627], [0.519, 7.735, 23.214], [9.147, 3.487, 14.896], [9.265, 1.991, 17.252], [0.522, 0.734, 23.215], [8.434, 9.487, 22.112], [5.273, 6.617, 14.176], [5.165, 7.18, 17.5], [9.546, 0.736, 21.828], [1.995, 1.826, 18.705], [7.016, 7.735, 21.627], [5.547, 4.274, 17.958], [1.817, 9.487, 23.586], [8.561, 9.497, 19.966], [7.068, 5.99, 23.587], [0.03, 6.211, 18.485], [1.655, 9.755, 16.296], [5.113, 5.332, 16.4], [3.591, 6.329, 19.86], [3.528, 2.183, 19.954], [9.483, 7.715, 19.55], [9.935, 4.442, 19.505], [3.182, 5.991, 22.113], [5.769, 0.737, 23.215], [4.625, 9.488, 23.639], [7.064, 2.487, 23.584], [3.424, 3.416, 14.266], [6.678, 8.71, 17.411], [9.877, 5.985, 23.637], [1.766, 4.238, 21.63], [4.297, 1.607, 15.146], [8.433, 2.485, 22.114], [8.433, 5.986, 22.112], [4.623, 2.491, 23.641], [8.293, 7.539, 17.891], [0.386, 0.875, 19.183], [9.088, 6.144, 14.614], [9.544, 4.233, 21.829], [6.515, 1.461, 19.012], [3.183, 2.49, 22.112], [7.016, 0.737, 21.628], [1.4, 0.236, 13.236], [5.768, 4.239, 23.216], [7.118, 3.168, 18.168], [7.014, 4.239, 21.63], [8.678, 5.929, 20.098], [1.766, 0.74, 21.628], [9.544, 7.736, 21.825], [9.343, 6.123, 16.743], [7.324, 8.49, 15.39], [0.857, 3.491, 18.384], [4.862, 0.574, 19.702], [3.627, 0.563, 18.014], [4.295, 7.74, 21.826], [9.876, 9.485, 23.639], [8.986, 0.747, 19.054], [8.696, 2.704, 19.8], [0.318, 3.053, 16.292], [3.414, 9.442, 20.0], [8.756, 4.467, 17.802], [5.182, 9.826, 16.37], [7.126, 5.861, 16.053], [6.795, 2.304, 16.414], [0.325, 8.906, 18.648], [1.871, 5.739, 15.556], [7.158, 6.979, 14.438], [6.89, 1.397, 14.168], [0.17, 7.902, 16.184], [10.028, 4.699, 12.582], [3.614, 0.169, 16.109], [5.863, 2.355, 15.12], [4.243, 9.648, 13.306], [2.232, 0.29, 11.888], [10.322, 8.573, 13.25], [3.168, 4.977, 15.85], [3.956, 7.837, 19.024], [1.948, 1.896, 16.685], [7.862, 7.622, 12.825], [3.443, 5.015, 13.133], [5.664, 9.19, 19.064], [1.28, 8.71, 14.52]]}, "structure_after_r2SCAN": {"cell_angstrom": [10.5, 10.5, 29.0], "elements": "Si Si O O O O Si Si O Si Si Si O O Si O O O O O Si Si Si O Si Si O O Si Si O Si O O O O O Si Si O O O O O O O O O O O Si O Si O O O Si O O O Si O O O O O O O O Si Si O O O O O O O O Hf Hf O Hf Hf O O Hf O O Hf Hf O O O Hf O O O O O O O Hf O O Hf Hf Hf Hf O O Hf Hf O O O Hf Hf O O O O O O Hf O O Hf Hf O O O O Hf O O Hf O O O Hf O Hf O O O O O O Be Nb O O O Nb Be Be Be O O Nb O O O O Nb", "tags": "0101000101110111110101010110000011101111000110111011010110100001100110101222221122222221122112121212111111122221122122211121221212122111112211111111111111111111111111", "positions_angstrom": [[0.085, 1.847, 6.431], [1.028, 8.085, 9.414], [5.733, 1.923, 9.093], [10.158, 2.189, 12.325], [9.48, 2.924, 5.8], [9.494, 8.159, 6.371], [8.336, 3.964, 6.426], [1.043, 8.634, 17.329], [6.788, 7.422, 6.141], [2.761, 2.695, 11.164], [6.854, 2.084, 10.252], [0.42, 1.566, 13.619], [6.843, 3.628, 5.852], [3.574, 7.449, 12.236], [3.32, 8.56, 11.11], [3.577, 2.43, 12.544], [7.476, 4.894, 13.071], [9.981, 1.032, 14.836], [8.656, 5.58, 6.322], [0.473, 5.135, 16.026], [0.212, 9.227, 6.722], [0.05, 3.595, 11.576], [4.4, 2.756, 8.698], [6.892, 3.626, 10.794], [8.275, 7.118, 6.803], [8.801, 7.183, 9.885], [1.701, 8.758, 10.757], [4.267, 8.167, 5.359], [3.259, 9.254, 6.11], [3.869, 7.798, 8.478], [1.657, 8.867, 5.998], [5.261, 3.991, 6.113], [1.792, 7.085, 14.517], [8.024, 5.994, 10.646], [1.28, 2.806, 14.313], [4.216, 2.88, 5.488], [3.486, 9.957, 11.903], [6.71, 0.388, 12.886], [8.958, 4.747, 13.808], [3.694, 3.34, 9.999], [1.594, 2.156, 5.882], [10.28, 0.24, 6.235], [2.362, 7.375, 8.906], [4.424, 8.247, 9.942], [3.117, 9.489, 14.471], [8.092, 7.309, 8.423], [8.302, 1.677, 9.622], [2.046, 1.331, 10.745], [5.556, 5.794, 11.644], [3.715, 9.208, 7.68], [6.998, 5.067, 11.496], [8.861, 8.572, 10.771], [5.203, 6.975, 6.038], [7.917, 10.333, 17.283], [8.313, 3.641, 8.007], [8.22, 10.229, 12.813], [8.845, 8.8, 12.389], [0.012, 2.103, 8.032], [10.404, 6.941, 9.661], [4.516, 6.73, 7.478], [3.172, 1.799, 6.159], [5.078, 5.465, 5.413], [3.427, 1.845, 7.77], [1.621, 3.827, 11.432], [9.903, 3.654, 10.101], [3.462, 0.288, 5.602], [4.916, 3.97, 7.725], [5.636, 9.782, 13.273], [6.461, 1.124, 11.478], [9.313, 2.744, 8.9], [4.421, 6.173, 12.75], [0.502, 9.185, 8.34], [2.45, 7.904, 17.66], [3.979, 4.256, 21.759], [1.502, 2.501, 23.517], [4.311, 6.006, 23.571], [9.561, 2.499, 23.572], [1.503, 6.003, 23.518], [5.232, 3.872, 14.929], [8.167, 1.091, 15.733], [2.868, 9.503, 22.044], [6.751, 9.504, 23.516], [5.456, 7.752, 23.146], [0.205, 4.248, 23.147], [3.979, 0.754, 21.76], [1.451, 7.754, 21.558], [0.204, 7.75, 23.146], [9.09, 3.554, 14.876], [9.17, 2.017, 17.206], [0.207, 0.749, 23.147], [8.119, 9.502, 22.044], [5.191, 6.64, 14.155], [5.065, 7.211, 17.508], [9.231, 0.75, 21.759], [1.872, 1.878, 18.634], [6.702, 7.749, 21.559], [5.432, 4.31, 17.894], [1.502, 9.501, 23.517], [8.383, 9.514, 19.901], [6.753, 6.005, 23.518], [-0.088, 6.227, 18.5], [1.547, 9.838, 16.282], [5.005, 5.386, 16.358], [3.344, 6.331, 19.793], [3.346, 2.226, 19.92], [9.362, 7.743, 19.541], [9.802, 4.472, 19.51], [2.868, 6.005, 22.044], [5.454, 0.752, 23.146], [4.31, 9.502, 23.571], [6.749, 2.501, 23.516], [3.345, 3.44, 14.245], [6.562, 8.75, 17.445], [9.562, 6.0, 23.569], [1.451, 4.252, 21.561], [4.239, 1.638, 15.123], [8.118, 2.499, 22.045], [8.119, 6.0, 22.044], [4.308, 2.506, 23.572], [8.194, 7.573, 17.867], [0.281, 0.893, 19.098], [9.003, 6.194, 14.605], [9.229, 4.248, 21.76], [6.318, 1.527, 18.96], [2.869, 2.504, 22.044], [6.701, 0.752, 21.56], [1.294, 0.274, 13.162], [5.454, 4.254, 23.148], [6.994, 3.2, 18.13], [6.699, 4.254, 21.561], [8.503, 5.948, 20.038], [1.451, 0.754, 21.559], [9.23, 7.751, 21.757], [9.232, 6.149, 16.749], [7.212, 8.545, 15.398], [0.713, 3.525, 18.356], [4.711, 0.61, 19.701], [3.515, 0.619, 17.987], [3.98, 7.754, 21.758], [9.561, 9.5, 23.571], [8.887, 0.773, 19.006], [8.537, 2.72, 19.75], [0.22, 3.126, 16.266], [3.213, 9.461, 19.935], [8.664, 4.486, 17.762], [5.066, 9.845, 16.377], [7.028, 5.898, 16.026], [6.721, 2.348, 16.371], [0.196, 8.927, 18.619], [1.772, 5.802, 15.514], [7.071, 7.033, 14.444], [6.816, 1.46, 14.128], [0.089, 7.967, 16.15], [9.993, 4.761, 12.565], [3.524, 0.219, 16.093], [5.794, 2.402, 15.091], [4.148, 9.722, 13.297], [2.14, 0.3, 11.828], [10.245, 8.611, 13.225], [3.065, 5.029, 15.783], [3.817, 7.85, 19.026], [1.87, 1.984, 16.619], [7.79, 7.658, 12.828], [3.405, 5.02, 13.072], [5.516, 9.245, 19.067], [1.189, 8.758, 14.505]]}, "run_times": ["melt and quench of 2 cells with the learned potential PET-MAD, 64 runs (166 atoms): 3,505 to 8,430 s each on 4 vCPUs (AMD EPYC).", "r²SCAN relaxation, 128 runs (166 atoms): 115 to 928 s each on 16 vCPUs (AMD EPYC, Intel Xeon).", "HSE06 single point, 4 runs (166 atoms): 408 to 660 s each on 16 vCPUs (AMD EPYC, Intel Xeon)."]}